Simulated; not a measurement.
{"formula": "Ca2PdIn3", "space_group": "P6_3/mmc", "property": "plasma frequency and Fermi velocity", "method": {"name": "r²SCAN", "program": "The DFT code and BoltzTraP2 26.3.1", "known_error": "In our tests on 28 metals, its plasma frequencies missed the measured ones by 13% in the median and were mostly too high, most of all in the magnets Fe and FeSn, at 1.7 and 2.6 times the measured."}, "notes": ["BoltzTraP2 interpolated the bands from 416 irreducible k-points. The sums over the Fermi surface are at 300 K, without spin–orbit coupling. The plasma frequency is Drude's, unscreened. All electrons are taken to have one mean free path λ, which isn't calculated. Correlations that make electrons heavier are left out."], "values": {"plasma_frequency_eV": 4.02, "rms_fermi_velocity_1e5_m_per_s": 6.31, "resistivity_times_mean_free_path_1e-16_ohm_m2": 20.4, "lowest_plasma_frequency_eV": 3.64, "highest_plasma_frequency_eV": 4.2, "resistivity_times_mean_free_path_along_best_axis_1e-16_ohm_m2": 20.1, "resistivity_times_mean_free_path_along_worst_axis_1e-16_ohm_m2": 20.9}, "structure": {"cell": {"a": 5.984, "c": 9.233}, "sites": [["Ca", "4f", "1/3", "2/3", 0.0569], ["Pd", "2a", 0, 0, 0], ["In", "6h", 0.8349, 0.6698, 0.25]], "relaxed_in": "r²SCAN", "starting_structure": "a calculated one from the Alexandria database"}, "ground_state": {"method": "r²SCAN", "program": "dft", "energy_above_hull_meV_per_atom": 59, "magnetic_order": "none"}, "notes_on_the_results": {"notes": ["The plasma frequency is 4.20 eV in the ab plane and 3.64 along c, with a root mean square of 4.02. On their own k-mesh, these sums have 0.37 states per eV and atom at the Fermi level.", "The resistivity times λ is 20.1 × 10⁻¹⁶ Ω m² in the ab plane and 20.9 along c, with a harmonic mean of 20.4."]}, "run_times": {"this_property": ["r²SCAN single point with band energies (12 atoms, 245 k-points, bands at 30 k-points): 20 s on 4 vCPUs (AMD EPYC).", "r²SCAN single point with band energies, 6 runs (12 atoms, 245 k-points): from 10 s (bands at 64 k-points) to 42 s (bands at 320 k-points) on 16 vCPUs (AMD EPYC), summing to 2.3 min.", "BoltzTraP2, band interpolation and Boltzmann transport, 4 runs (12 atoms): from 5 s (6 bands, 30 irreducible k-points) to 9 s (7 bands, 416 irreducible k-points) on 4 vCPUs (Intel Xeon), summing to 26 s.", "Together these used 39 vCPU-minutes."]}}